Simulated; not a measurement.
{"material": "GaN with Sc on 25% of the cation sites, with the dopants confined to every second basal plane, stress-free", "wanted": "its permittivity, stiffness and piezoelectric constants", "series": ["GaN with 12 Sc on cation sites, in a cell of 48 formula units, stress-free: the dopants' arrangement changes", "GaN with n Sc on cation sites, in a cell of 48 formula units, with the dopants confined to every second basal plane, stress-free: the number n changes"], "method": "Plane-wave PAW DFT in our DFT code, at 0 K, in a neutral periodic cell of 48 formula units, Ga36Sc12N48, with a smooth cutoff centred at 570 eV (510 in HSE06). Structures were searched with the learned potential PET-MAD, and relaxed on the forces of r²SCAN+rVV10. The cell's a and c are relaxed, and it keeps its hexagonal shape. Values in r²SCAN, PBEsol, LDA and HSE06 are each relaxed again in that functional, on its own lattice. Gaps are between the last filled and the first empty level on four k-points that include Γ, after a search for lower electronic states. Optical permittivities and Born charges are by perturbation theory, on k-points that our DFT code refines. The ions' harmonic response, the stiffness and the Berry phases are by finite differences on a shifted 2×2×2 k-mesh, and in HSE06 on those four points.", "definitions": "Permittivities are relative and at fixed strain, stiffnesses are at fixed field, and piezoelectric constants are the proper ones. All are those of one domain, with no part from moving walls, hopping defects or a change of phase. Axis 3 is c, from a cation to the anion that it bonds along c, and the tensors are averaged about it. d33f = e33/C33 and e31f = e31 − e33·C13/C33 are a clamped film's, kt² = e33²/(e33² + ε₀·ε33·C33), and the sound speed is the longitudinal one at open circuit. The effective polar frequency is that at which one vibration with all the Born charges' strength would give the ions' part of the permittivity. The shifts are means along axis 3, for a field or a strain along it, and linearity is tested only there. Coordinations are Hoppe's effective ones.", "known_errors": ["Mean errors of r²SCAN+rVV10 against measurements at room temperature, with marks that were set beforehand: undoped wurtzites' stiffness, 5% on 15 values (mark 10%); undoped wurtzites' piezoelectric constants, 17% on 6 values (mark 20%); undoped wurtzites' static permittivity, 8% on 5 values (mark 15%); d33 in wurtzite alloys other than AlScN, 57% on 4 values (mark 30%), which misses; their gain in d33, 37% on 6 changes with doping (mark 50%); wurtzites' optical permittivity, 12% on 11 values (mark 10%) and 37% on 5 changes with doping (mark 50%), which misses.", "For GaN alone, the sizes were off by these amounts: static permittivity +0 to +1% (2 values); stiffness −2 to +5% (5 values); optical permittivity +1% (1 value).", "Most alloys' measured values are films' or resonators', and laboratories differ by up to about half, so that error may not all be the method's. Strained films, GaN's piezoelectric constants and hosts other than AlN, GaN and ZnO weren't checked against measurements.", "Against denser k-meshes, in three alloys, the semilocal permittivities, stiffnesses and e33 moved by 0.2% at most, and the shears' e by under 2%.", "In 8 polar cells VASP, along our DFT code's patterns of shifts, differed on average by 12.6% in the ions' part of ε33, 1.2% in e33 and 0.3% in C33.", "In 12 nitride alloys, the standard deviation between two or three quasi-random arrangements was 0 to 8% in e33, 1 to 12% in d33f and 0 to 5% in ε33."], "phases": {"wurtzite": {"static_permittivity_33": {"r²SCAN+rVV10": 11.84, "r²SCAN": 11.92, "PBEsol": 12.59, "LDA": 12.2, "HSE06": 11.52}, "static_permittivity_11": {"r²SCAN+rVV10": 10.58, "r²SCAN": 10.66, "PBEsol": 11.19, "LDA": 10.84, "HSE06": 10.22}, "optical_permittivity_33": {"r²SCAN+rVV10": 5.77, "r²SCAN": 5.76, "PBEsol": 6.29, "LDA": 6.17, "HSE06": 5.39}, "optical_permittivity_11": {"r²SCAN+rVV10": 5.76, "r²SCAN": 5.74, "PBEsol": 6.25, "LDA": 6.13, "HSE06": 5.37}, "e33_C_per_m2": {"r²SCAN+rVV10": 1.19, "r²SCAN": 1.11, "PBEsol": 1.15, "LDA": 1.22, "HSE06": 1.15}, "e31_C_per_m2": {"r²SCAN+rVV10": -0.44, "r²SCAN": -0.4, "PBEsol": -0.42, "LDA": -0.46, "HSE06": -0.41}, "e15_C_per_m2": {"r²SCAN+rVV10": -0.31, "r²SCAN": -0.29, "PBEsol": -0.3, "LDA": -0.33, "HSE06": -0.29}, "d33_pm_per_V": {"r²SCAN+rVV10": 6.2, "r²SCAN": 5.7, "PBEsol": 6.3, "LDA": 6.5, "HSE06": 5.8}, "d31_pm_per_V": {"r²SCAN+rVV10": -2.6, "r²SCAN": -2.4, "PBEsol": -2.7, "LDA": -2.8, "HSE06": -2.5}, "d15_pm_per_V": {"r²SCAN+rVV10": -4.3, "r²SCAN": -3.9, "PBEsol": -4.5, "LDA": -4.6, "HSE06": -3.8}, "d33f_pm_per_V": {"r²SCAN+rVV10": 4.07, "r²SCAN": 3.82, "PBEsol": 4.15, "LDA": 4.17, "HSE06": 3.92}, "e31f_C_per_m2": {"r²SCAN+rVV10": -0.91, "r²SCAN": -0.83, "PBEsol": -0.88, "LDA": -0.96, "HSE06": -0.86}, "thickness_coupling_kt2_percent": {"r²SCAN+rVV10": 4.4, "r²SCAN": 3.9, "PBEsol": 4.1, "LDA": 4.5, "HSE06": 4.2}, "C33_GPa": {"r²SCAN+rVV10": 292, "r²SCAN": 291, "PBEsol": 277, "LDA": 294, "HSE06": 294}, "C11_GPa": {"r²SCAN+rVV10": 305, "r²SCAN": 302, "PBEsol": 290, "LDA": 307, "HSE06": 309}, "C12_GPa": {"r²SCAN+rVV10": 133, "r²SCAN": 129, "PBEsol": 127, "LDA": 137, "HSE06": 131}, "C13_GPa": {"r²SCAN+rVV10": 117, "r²SCAN": 113, "PBEsol": 111, "LDA": 121, "HSE06": 114}, "C44_GPa": {"r²SCAN+rVV10": 73, "r²SCAN": 74, "PBEsol": 68, "LDA": 71, "HSE06": 78}, "sound_speed_along_c_km_per_s": {"r²SCAN+rVV10": 7.55, "r²SCAN": 7.54, "PBEsol": 7.35, "LDA": 7.48, "HSE06": 7.59}, "gap_eV": {"r²SCAN+rVV10": 2.68, "r²SCAN": 2.68, "PBEsol": 2.24, "LDA": 2.46, "HSE06": 3.49}, "lattice_constants_A": {"r²SCAN+rVV10": [3.263, 5.217], "r²SCAN": [3.27, 5.231], "PBEsol": [3.264, 5.222], "LDA": [3.234, 5.176], "HSE06": [3.27, 5.223]}, "what_explains_them_in_r²SCAN+rVV10": {"c_over_a": 1.599, "mean_u": 0.3818, "least_and_most_buckling_of_a_column_A": [0.48, 0.67], "volume_per_cation_site_A3": 24.06, "density_g_per_cm3": 5.352, "by_element": {"Ga": {"coordination": 4.0, "bond_A": 1.96, "bader_charge_e": 1.65, "born_charge_11_33_e": [2.7, 2.78], "shift_against_N_pm_per_MV_per_cm": 0.26, "shift_against_N_pm_per_percent_of_strain": 0.91}, "Sc": {"coordination": 4.0, "bond_A": 2.058, "bader_charge_e": 1.88, "born_charge_11_33_e": [3.09, 3.21], "shift_against_N_pm_per_MV_per_cm": 0.33, "shift_against_N_pm_per_percent_of_strain": 1.59}, "N": {"coordination": 3.9, "bond_A": 1.98, "bader_charge_e": -1.71, "born_charge_11_33_e": [-2.8, -2.89]}}, "largest_shear_stress_that_the_held_shape_leaves_GPa": 0.2, "effective_polar_frequency_11_33_per_cm": [541, 499], "ions'_part_of_the_permittivity_33": {"linear": 6.07, "between fields of ±1 MV/cm": 6.07}, "with_the_ions_clamped": {"e33_C_per_m2": -0.91, "C33_GPa": 383}, "ions'_part_of_e33_C_per_m2": {"linear": 2.1, "between strains of ±0.5%": 2.1}}}}, "changes": {"from": "GaN with Sc on 25% of the cation sites, stress-free", "the wurtzite phase's static permittivity along c": {"r²SCAN+rVV10": -0.66, "r²SCAN": -0.65, "PBEsol": -0.62, "LDA": -0.62, "HSE06": -0.61, "methods_agree_on_the_sign": "yes"}, "the wurtzite phase's e33, in C/m²": {"r²SCAN+rVV10": -0.33, "r²SCAN": -0.32, "PBEsol": -0.33, "LDA": -0.36, "HSE06": -0.3, "methods_agree_on_the_sign": "yes"}, "the wurtzite phase's d33 with its plane clamped, in pm/V": {"r²SCAN+rVV10": -1.57, "r²SCAN": -1.48, "PBEsol": -1.63, "LDA": -1.7, "HSE06": -1.41, "methods_agree_on_the_sign": "yes"}, "the wurtzite phase's thickness coupling kt², in %": {"r²SCAN+rVV10": -2.8, "r²SCAN": -2.5, "PBEsol": -2.7, "LDA": -3.0, "HSE06": -2.5, "methods_agree_on_the_sign": "yes"}, "the wurtzite phase's C33, in GPa": {"r²SCAN+rVV10": 23, "r²SCAN": 21, "PBEsol": 21, "LDA": 25, "HSE06": 21, "methods_agree_on_the_sign": "yes"}}, "r²SCAN+rVV10_structure_of_the_wurtzite_phase": {"cell_A": [[9.789, 0.0, 0.0], [0.0, 11.304, 0.0], [0.0, 0.0, 10.435]], "fractional_positions": {"Ga": "0.9978 0.0054 0.9994; 0.1623 0.2476 0.9994; 0.9986 0.1666 0.2500; 0.1613 0.4139 0.2542; 0.9950 0.0037 0.5008; 0.1596 0.2504 0.4999; 0.9990 0.1671 0.7506; 0.1649 0.4132 0.7481; 0.9965 0.6637 0.2569; 0.1625 0.9201 0.2529; 0.9928 0.4954 0.5013; 0.9993 0.6648 0.7465; 0.1638 0.9202 0.7506; 0.3334 0.1728 0.2535; 0.5056 0.4149 0.2539; 0.5057 0.2518 0.5013; 0.3309 0.1697 0.7483; 0.5026 0.4184 0.7482; 0.3334 0.6666 0.2542; 0.5039 0.9190 0.2551; 0.3322 0.6660 0.7509; 0.5007 0.9182 0.7496; 0.8344 0.2494 0.9996; 0.6681 0.1667 0.2555; 0.8328 0.4147 0.2528; 0.6720 0.0022 0.5018; 0.8343 0.2492 0.4998; 0.6702 0.1679 0.7462; 0.8306 0.4135 0.7488; 0.6693 0.4965 0.9991; 0.6707 0.6639 0.2534; 0.8343 0.9166 0.2559; 0.6739 0.4964 0.5001; 0.8331 0.7480 0.5012; 0.6688 0.6628 0.7496; 0.8363 0.9178 0.7466", "Sc": "0.9958 0.4930 0.9967; 0.1622 0.7533 0.9987; 0.1604 0.7519 0.4962; 0.3303 0.0052 0.9996; 0.5042 0.2529 0.9951; 0.3330 0.0088 0.4940; 0.3317 0.4962 0.0001; 0.5027 0.7475 0.9972; 0.3329 0.4929 0.4933; 0.5071 0.7501 0.4981; 0.6739 0.0032 0.9979; 0.8359 0.7494 0.9971", "N": "0.9974 0.0012 0.1888; 0.1648 0.2493 0.1889; 0.9968 0.1663 0.4379; 0.1512 0.4112 0.4399; 0.9995 0.0027 0.6879; 0.1638 0.2485 0.6873; 0.9980 0.1684 0.9394; 0.1643 0.4055 0.9335; 0.9981 0.4992 0.1970; 0.1643 0.7503 0.2035; 0.9893 0.6582 0.4431; 0.1554 0.9260 0.4378; 0.9978 0.4975 0.6908; 0.1661 0.7519 0.6980; 0.0002 0.6615 0.9313; 0.1566 0.9255 0.9365; 0.3337 0.0026 0.2043; 0.5026 0.2495 0.1962; 0.3330 0.1852 0.4399; 0.5154 0.4126 0.4396; 0.3330 0.0016 0.6965; 0.5010 0.2505 0.6909; 0.3259 0.1752 0.9342; 0.5079 0.4229 0.9336; 0.3331 0.4970 0.2052; 0.5021 0.7501 0.2018; 0.3336 0.6664 0.4399; 0.5104 0.9242 0.4410; 0.3321 0.4988 0.6956; 0.5012 0.7493 0.7002; 0.3303 0.6661 0.9377; 0.5020 0.9196 0.9360; 0.6697 0.0010 0.1989; 0.8329 0.2496 0.1896; 0.6697 0.1665 0.4433; 0.8329 0.4114 0.4398; 0.6682 0.0005 0.6906; 0.8352 0.2495 0.6870; 0.6769 0.1713 0.9311; 0.8236 0.4085 0.9348; 0.6686 0.4990 0.1887; 0.8343 0.7508 0.1983; 0.6780 0.6582 0.4393; 0.8341 0.9154 0.4439; 0.6685 0.4988 0.6871; 0.8329 0.7502 0.6903; 0.6710 0.6558 0.9348; 0.8440 0.9202 0.9317"}}, "run_times": ["one phase's search with PET-MAD, and its r²SCAN+rVV10 relaxations in our DFT code, 2 runs (96 atoms): 125 to 188 s each on 8 vCPUs (AMD EPYC).", "r²SCAN+rVV10 relaxations and responses to fields and strains, for 1 phase, in our DFT code (96 atoms): 128 s on one H200.", "the phases relaxed again in r²SCAN, in our DFT code, with steps from PET-MAD (96 atoms): 60 s on 8 vCPUs (AMD EPYC).", "r²SCAN relaxations and responses to fields and strains, for 1 phase, in our DFT code (96 atoms): 92 s on one H200.", "the phases relaxed again in PBEsol, in our DFT code, with steps from PET-MAD (96 atoms): 49 s on 8 vCPUs (AMD EPYC).", "PBEsol relaxations and responses to fields and strains, for 1 phase, in our DFT code (96 atoms): 70 s on one H200.", "the phases relaxed again in LDA, in our DFT code, with steps from PET-MAD (96 atoms): 36 s on 8 vCPUs (AMD EPYC).", "LDA relaxations and responses to fields and strains, for 1 phase, in our DFT code (96 atoms): 64 s on one H200.", "HSE06 relaxations and responses to fields and strains, for 1 phase, in our DFT code (96 atoms): 201 s on one H200."]}